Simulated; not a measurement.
{"material": "amorphous SiO₂/largely crystalline HfO₂ with an oxide layer of 75% Ba and 25% Lu", "family": "dipole layers between amorphous silica and largely crystalline hafnia", "design": {"dopant": "Ba", "codopant": "Lu", "share": 25}, "added_cations_1e14_per_cm2": {"Ba": 5.44, "Lu": 1.81}, "method": "Learned potentials made this structure. NEP89 quenched the two films, and PET-MAD relaxed them, and then, with every mass set to 25 u, melted the middle of the stack at 5000 K, held it at 3200 K for 4.5 ps, cooled it to 1400 K in 9 ps and then to 100 K, and relaxed it. r²SCAN at 500 eV (PAW, Γ point, dipole correction) then relaxed it for up to 12 steps, towards 0.12 eV/Å. Atoms tagged 0 stayed where the potentials put them, and those tagged 2 moved as one body. The undoped stacks' and crystalline oxides' values were calculated beforehand in the DFT code, with the same PAW files. A threshold shift is the vacuum step of a blank, which is the same stack with a layer of HfO₂, less this stack's.", "check_against_measurements": "This method missed its check: for six elements, differences between mean shifts were 0.32 V off, where 0.25 was allowed and predicting no change gives 0.44. That supports a large change's direction, and not its size. The other quantities are unchecked. No measured shift was compared for Ba. No measured shift was compared for Lu.", "limits": "There is no silicon channel, gate metal or fixed charge, and the layer was put at the interface by hand. The potentials have no explicit long-range electrostatics. PET-MAD's energies favour large dipoles more than r²SCAN's do, so it probably exaggerates differences between layers. The slab's free faces can set its gap. The melt's height is fixed by an assumed volume for each oxide, which the added thickness mostly repeats.", "note": "This is one small glass. Its step scatters from glass to glass by 0.6 to 1.2 V, depending on the layer, so only the mean of many is a prediction. A state's shares are as the DFT code divides it among the atoms, and another division would give other shares.", "zero_of_the_shifts": "The blank only adds HfO₂ to HfO₂, which should shift nothing, yet its vacuum step lies 0.26 ± 0.05 V from that of the stack with no layer, for an unknown cause. So the zero of these shifts is unsure by about that much, and those from the blank were mostly more negative than the measured ones.", "threshold_shift_of_all_cells_V": {"mean": -1.091, "standard_error": 0.083, "cells": 128, "mean_from_the_stack_with_no_layer": -0.827}, "r2SCAN": {"vacuum_step_hafnia_less_silica_eV": 0.28, "slab_gap_eV": 3.873, "highest_filled_state_shares": {"O": 0.95, "Si": 0.0, "Hf": 0.05, "Ba": 0.0, "Lu": 0.0}, "lowest_empty_state_shares": {"O": 0.69, "Si": 0.22, "Hf": 0.0, "Ba": 0.08, "Lu": 0.01}, "threshold_shift_V": -1.631, "largest_force_left_eV_per_angstrom": 0.667, "dopants": {"Ba": {"effective_coordination_number": 5.43, "oxygen_bond_angstrom": 2.691, "share_of_its_oxygens_on_Si": 0.52, "share_of_its_oxygens_on_Hf": 0.44}, "Lu": {"effective_coordination_number": 4.44, "oxygen_bond_angstrom": 2.157, "share_of_its_oxygens_on_Si": 0.33, "share_of_its_oxygens_on_Hf": 0.56}}, "Si_O_Si_bridges": 44, "oxygens_on_one_Si": 8, "O_O_bonds": 0}, "structure_from_the_learned_potentials": {"cell_angstrom": [10.5, 10.5, 29.0], "elements": "O O O O Si O O Si O Si O Si O O O O O Si Si O O Si Si Si O Si O O O Si O O O Si Si O O O Si O Si O O Si O Si O O Si O O O O O Si O O O O O O Si O Si Si O O O Si O O Si O O Hf O O O O O Hf O Hf Hf O O O Hf Hf O Hf Hf O O Hf Hf O O O O O O O O O Hf O O Hf Hf O O O O O O O Hf O O O Hf Hf Hf O Hf Hf O O O Hf O O O Hf O O O Hf O Hf O Hf O O O O Ba Ba Ba Ba O O O O O Ba Lu Ba Lu O", "tags": "11101010110011101010101001111111010100000111000000000001100111001111000111221212221211212222211111112212122121221211212111211122221221122111212211111111111111111", "positions_angstrom": [[9.425, 6.793, 11.868], [7.954, 8.228, 9.707], [9.858, 2.757, 11.964], [5.884, 2.443, 5.39], [8.65, 2.038, 11.191], [0.564, 1.267, 5.305], [4.902, 3.61, 11.029], [8.22, 1.629, 8.19], [8.501, 5.99, 9.466], [2.224, 10.266, 12.722], [4.979, 0.571, 7.155], [3.121, 4.092, 7.572], [3.382, 10.38, 11.584], [0.647, 1.474, 9.693], [0.829, 10.256, 11.87], [8.508, 2.124, 5.15], [5.795, 9.372, 11.543], [9.2, 8.319, 5.767], [1.362, 8.231, 8.912], [8.0, 7.351, 5.161], [5.406, 0.719, 9.82], [5.835, 0.018, 8.408], [5.492, 7.785, 11.565], [1.862, 1.843, 8.667], [3.276, 1.653, 5.521], [4.278, 7.985, 8.875], [8.529, 2.411, 9.579], [3.32, 4.738, 9.052], [0.319, 9.394, 9.447], [3.569, 7.809, 14.121], [5.592, 3.776, 13.615], [1.018, 6.838, 9.587], [7.012, 6.582, 7.438], [8.279, 7.018, 10.823], [3.934, 6.487, 6.06], [2.902, 8.722, 9.276], [9.583, 1.3, 7.387], [5.411, 6.386, 5.365], [4.66, 1.943, 6.34], [0.157, 7.94, 5.118], [6.974, 6.236, 5.837], [9.058, 0.438, 10.967], [2.261, 4.207, 11.376], [5.74, 2.925, 12.283], [1.915, 0.639, 7.575], [9.534, 1.0, 5.783], [1.792, 3.168, 7.704], [2.84, 7.321, 5.2], [8.152, 7.243, 8.398], [7.395, 0.229, 8.002], [2.162, 9.77, 5.314], [4.149, 7.168, 7.501], [7.429, 4.682, 5.518], [3.195, 5.057, 6.285], [1.643, 8.293, 5.697], [5.192, 1.384, 12.424], [4.724, 7.22, 10.249], [9.048, 9.944, 5.516], [7.467, 2.858, 7.432], [6.874, 6.919, 11.691], [2.019, 0.884, 13.852], [4.941, 0.241, 11.325], [4.41, 3.12, 7.429], [1.981, 0.748, 5.93], [3.415, 3.722, 10.39], [3.048, 2.236, 9.704], [5.518, 8.964, 8.533], [4.711, 7.493, 12.939], [7.337, 3.072, 5.824], [9.196, 7.953, 7.37], [1.437, 8.235, 7.294], [0.092, 0.106, 10.472], [4.139, 3.355, 20.271], [0.621, 8.524, 20.171], [2.329, 0.495, 23.454], [0.577, 6.894, 23.878], [9.388, 0.802, 18.347], [2.333, 9.742, 21.87], [5.626, 3.77, 18.072], [5.83, 9.749, 21.867], [9.328, 0.496, 23.452], [5.83, 7.222, 22.067], [9.503, 9.857, 19.696], [5.829, 0.499, 23.451], [7.694, 5.98, 19.934], [7.716, 7.676, 16.3], [5.829, 1.972, 22.061], [0.635, 1.937, 18.628], [7.58, 8.336, 22.35], [7.58, 4.453, 23.824], [5.829, 5.748, 23.455], [0.581, 3.081, 22.352], [4.081, 4.453, 23.827], [0.559, 3.273, 20.23], [7.775, 7.327, 18.209], [10.148, 4.827, 16.322], [7.539, 8.94, 19.838], [5.873, 6.48, 18.222], [2.369, 8.5, 18.123], [2.424, 3.127, 18.306], [0.58, 4.451, 23.824], [9.33, 7.217, 22.058], [0.649, 0.59, 20.176], [7.583, 6.896, 23.877], [5.051, 9.101, 17.989], [7.58, 3.086, 22.35], [2.33, 7.214, 22.064], [4.135, 8.731, 15.273], [4.078, 8.334, 22.354], [9.299, 4.618, 19.722], [7.58, 9.704, 23.825], [0.578, 9.701, 23.821], [7.639, 3.451, 20.169], [2.33, 1.964, 22.063], [3.876, 0.595, 19.766], [4.007, 8.54, 20.251], [4.077, 6.894, 23.882], [5.979, 4.841, 19.744], [9.331, 1.967, 22.063], [9.274, 5.921, 18.058], [2.542, 5.954, 18.104], [2.421, 4.617, 19.724], [4.079, 3.085, 22.352], [4.064, 7.261, 18.627], [9.385, 1.092, 15.022], [2.245, 9.889, 19.723], [2.329, 5.745, 23.456], [5.829, 4.5, 21.869], [4.079, 1.644, 23.878], [4.081, 9.703, 23.827], [4.441, 2.215, 18.539], [7.578, 1.646, 23.876], [9.327, 9.745, 21.867], [6.2, 1.117, 18.829], [5.652, 9.984, 19.692], [9.33, 4.494, 21.866], [0.579, 1.643, 23.882], [9.899, 3.484, 17.9], [0.731, 7.128, 18.306], [0.638, 5.761, 19.805], [9.329, 5.747, 23.45], [8.505, 4.518, 15.448], [0.58, 8.331, 22.349], [2.332, 4.493, 21.871], [9.602, 8.518, 18.178], [0.455, 6.707, 16.344], [0.854, 3.732, 15.131], [3.44, 3.839, 15.35], [9.715, 9.205, 15.657], [1.395, 6.438, 12.301], [7.664, 2.185, 16.836], [4.137, 5.843, 20.063], [3.019, 6.357, 14.442], [2.369, 8.732, 13.348], [1.862, 0.467, 17.898], [7.283, 2.595, 11.82], [0.066, 4.447, 9.777], [0.193, 2.13, 13.91], [6.877, 6.052, 14.414], [3.571, 10.091, 16.733], [4.311, 1.537, 16.652]]}, "structure_after_r2SCAN": {"cell_angstrom": [10.5, 10.5, 29.0], "elements": "O O O O Si O O Si O Si O Si O O O O O Si Si O O Si Si Si O Si O O O Si O O O Si Si O O O Si O Si O O Si O Si O O Si O O O O O Si O O O O O O Si O Si Si O O O Si O O Si O O Hf O O O O O Hf O Hf Hf O O O Hf Hf O Hf Hf O O Hf Hf O O O O O O O O O Hf O O Hf Hf O O O O O O O Hf O O O Hf Hf Hf O Hf Hf O O O Hf O O O Hf O O O Hf O Hf O Hf O O O O Ba Ba Ba Ba O O O O O Ba Lu Ba Lu O", "tags": "11101010110011101010101001111111010100000111000000000001100111001111000111221212221211212222211111112212122121221211212111211122221221122111212211111111111111111", "positions_angstrom": [[9.546, 7.251, 11.872], [7.938, 8.29, 9.659], [9.913, 2.847, 11.794], [5.884, 2.443, 5.39], [8.693, 2.037, 11.162], [0.564, 1.267, 5.305], [4.938, 3.484, 11.002], [8.22, 1.629, 8.19], [8.621, 6.082, 9.51], [2.335, 10.105, 12.631], [4.979, 0.571, 7.155], [3.121, 4.092, 7.572], [3.445, 10.303, 11.481], [0.628, 1.479, 9.647], [0.922, 10.568, 11.911], [8.508, 2.124, 5.15], [5.832, 9.247, 11.499], [9.2, 8.319, 5.767], [1.429, 8.174, 8.93], [8.0, 7.351, 5.161], [5.45, 0.687, 9.833], [5.835, 0.018, 8.408], [5.606, 7.642, 11.408], [1.862, 1.843, 8.667], [3.276, 1.653, 5.521], [4.353, 7.958, 8.848], [8.528, 2.392, 9.566], [3.318, 4.682, 9.081], [0.452, 9.358, 9.563], [3.616, 7.752, 13.738], [5.65, 3.648, 13.58], [1.05, 6.758, 9.503], [7.012, 6.582, 7.438], [8.4, 7.183, 10.826], [3.934, 6.487, 6.06], [2.972, 8.638, 9.311], [9.583, 1.3, 7.387], [5.411, 6.386, 5.365], [4.66, 1.943, 6.34], [0.157, 7.94, 5.118], [6.974, 6.236, 5.837], [9.118, 0.433, 10.985], [2.292, 4.039, 11.427], [5.779, 2.808, 12.258], [1.915, 0.639, 7.575], [9.534, 1.0, 5.783], [1.792, 3.168, 7.704], [2.84, 7.321, 5.2], [8.152, 7.243, 8.398], [7.395, 0.229, 8.002], [2.162, 9.77, 5.314], [4.149, 7.168, 7.501], [7.429, 4.682, 5.518], [3.195, 5.057, 6.285], [1.643, 8.293, 5.697], [5.267, 1.252, 12.436], [4.981, 7.079, 10.033], [9.048, 9.944, 5.516], [7.467, 2.858, 7.432], [7.014, 6.883, 11.666], [2.323, 0.515, 13.975], [5.018, 0.138, 11.313], [4.41, 3.12, 7.429], [1.981, 0.748, 5.93], [3.442, 3.639, 10.401], [3.07, 2.171, 9.681], [5.537, 8.97, 8.463], [4.616, 7.189, 12.562], [7.337, 3.072, 5.824], [9.196, 7.953, 7.37], [1.437, 8.235, 7.294], [0.144, 0.133, 10.471], [4.285, 3.596, 19.502], [0.759, 8.711, 19.359], [2.454, 0.7, 22.678], [0.702, 7.098, 23.102], [9.461, 1.038, 17.677], [2.458, 9.946, 21.094], [5.712, 3.974, 17.28], [5.955, 9.954, 21.091], [9.454, 0.701, 22.676], [5.955, 7.426, 21.291], [9.631, 10.041, 18.916], [5.954, 0.703, 22.675], [7.773, 6.202, 19.175], [7.744, 7.85, 15.615], [5.954, 2.176, 21.285], [0.704, 2.124, 17.935], [7.706, 8.54, 21.574], [7.705, 4.658, 23.048], [5.954, 5.953, 22.679], [0.706, 3.286, 21.576], [4.206, 4.657, 23.051], [0.67, 3.501, 19.474], [7.899, 7.563, 17.53], [10.088, 4.951, 15.672], [7.664, 9.125, 19.075], [5.978, 6.67, 17.399], [2.466, 8.708, 17.288], [2.531, 3.322, 17.593], [0.705, 4.656, 23.048], [9.455, 7.422, 21.282], [0.773, 0.777, 19.45], [7.708, 7.1, 23.101], [5.131, 9.323, 17.224], [7.706, 3.29, 21.574], [2.455, 7.419, 21.288], [4.294, 8.921, 14.548], [4.204, 8.538, 21.578], [9.386, 4.816, 18.981], [7.705, 9.908, 23.049], [0.703, 9.905, 23.045], [7.733, 3.668, 19.402], [2.455, 2.169, 21.287], [4.01, 0.79, 19.095], [4.106, 8.726, 19.464], [4.203, 7.099, 23.106], [6.066, 5.046, 18.968], [9.456, 2.172, 21.287], [9.368, 6.133, 17.312], [2.64, 6.152, 17.319], [2.525, 4.845, 18.96], [4.204, 3.289, 21.576], [4.161, 7.487, 17.82], [9.498, 1.102, 14.401], [2.369, 10.082, 18.952], [2.454, 5.949, 22.68], [5.954, 4.704, 21.093], [4.204, 1.849, 23.102], [4.206, 9.907, 23.051], [4.605, 2.362, 17.883], [7.704, 1.85, 23.1], [9.452, 9.949, 21.091], [6.347, 1.31, 18.134], [5.753, 10.155, 18.926], [9.456, 4.699, 21.09], [0.705, 1.847, 23.106], [9.918, 3.65, 17.213], [0.835, 7.327, 17.472], [0.743, 5.981, 18.992], [9.454, 5.952, 22.674], [8.496, 4.623, 14.745], [0.706, 8.535, 21.573], [2.457, 4.698, 21.095], [9.718, 8.734, 17.345], [0.469, 6.803, 15.466], [0.889, 3.842, 14.531], [3.456, 3.9, 15.062], [9.59, 9.05, 14.546], [1.159, 6.016, 12.701], [7.677, 2.227, 15.991], [4.245, 6.071, 19.263], [3.177, 6.386, 14.408], [2.283, 8.488, 12.972], [1.978, 0.711, 17.196], [7.323, 2.496, 11.819], [0.137, 4.463, 9.66], [0.497, 2.023, 13.503], [6.446, 6.026, 14.536], [3.541, 10.376, 15.88], [4.467, 1.703, 16.005]]}, "run_times": ["melt and quench of 2 cells with the learned potential PET-MAD, 64 runs (161 atoms): 1,954 to 5,116 s each on 4 vCPUs (AMD EPYC, Intel Xeon).", "r²SCAN relaxation, 128 runs (161 atoms): 110 to 1,022 s each on 16 vCPUs (AMD EPYC, Intel Xeon).", "HSE06 single point, 4 runs (161 atoms): 421 to 685 s each on 16 vCPUs (AMD EPYC, Intel Xeon)."]}